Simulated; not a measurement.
{"formula": "YMnO3", "space_group": "P6_3cm", "property": "relaxed structure and ground state", "method": {"name": "rev-vdW-DF2", "program": "VASP 6.6.1", "in_general": "The crystal is relaxed with density functional theory in VASP, a plane-wave PAW code, using rev-vdW-DF2, a nonlocal van der Waals functional, with spin. DFT starts from a learned potential's guess (PET-MAD or PET-OMat) where that lies near the starting structure, and from the starting structure too where the guess goes far. A few collinear magnetic orders are tried wherever a moment survives, and the relaxation keeps the starting symmetry unless such an order lowers it. All this is at 0 K, for perfectly ordered crystals, without zero-point energy, spin–orbit coupling or a Hubbard U. VASP gives the energies, forces and stresses, and our own optimiser moves the atoms and the cell, with the stress corrected for the finite cutoff.", "caveats": ["This functional's exchange is a GGA's, which makes a magnetic insulator's gap far too narrow, or closes it. In our test rev-vdW-DF2 gave NiCl₂ 1.0 eV, where HSE06 gave 4.2."]}, "notes": ["This functional's exchange is a GGA's, which makes a magnetic insulator's gap far too narrow, or closes it. In our test rev-vdW-DF2 gave NiCl₂ 1.0 eV, where HSE06 gave 4.2."], "caution": "Some of these results are doubtful; see the notes after them.", "structure": {"cell": {"a": 6.099, "c": 11.48}, "sites": [["Y", "2a", 0, 0, 0], ["Y", "4b", "1/3", "2/3", 0.0455], ["Mn", "6c", 0.3341, 0, 0.2768], ["O", "2a", 0, 0, 0.2993], ["O", "4b", "1/3", "2/3", 0.2585], ["O", "6c", 0.3052, 0, 0.1142], ["O", "6c", 0.3608, 0, 0.4394]], "relaxed_in": "rev-vdW-DF2", "starting_structure": "a measured one from the Crystallography Open Database", "before_relaxation": {"space_group": "P6_3cm", "cell": {"a": 6.139, "c": 11.407}, "sites": [["Y", "2a", 0, 0, 0], ["Y", "4b", "1/3", "2/3", 0.0408], ["Mn", "6c", 0.3352, 0, 0.2743], ["O", "2a", 0, 0, 0.2961], ["O", "4b", "1/3", "2/3", 0.2557], ["O", "6c", 0.3083, 0, 0.1116], ["O", "6c", 0.3587, 0, 0.4371]]}}, "values": {"volume_Å3_per_atom": 12.33, "density_g_per_cm3": 5.17, "formation_energy_eV_per_atom": -2.844, "band_gap_eV": 0.55, "least_direct_gap_eV": 0.56, "magnetic_order": "ferrimagnetic", "net_spin_moment_μB_per_formula_unit": 1.33, "largest_atomic_spin_moment_μB": 3.04}, "measured": ["Measured at 293 K: a = 6.139 Å and c = 11.407 Å (Acta Crystallographica C, 2001; COD 2011820). The relaxed volume is 0.7% smaller. In the measured cell, the relaxed fractional coordinates put every atom within 0.04 Å of its measured place."], "notes_on_the_results": {"notes": ["Relaxed YMnO₃: space group P6_3cm, 30 atoms in the primitive cell, 12.33 Å³ per atom, 5.17 g/cm³", "Neighbours: Y1 and Y2 have 7 O at 2.27 to 2.45 Å [more O from 3.29 Å]. Mn has 5 O at 1.87 to 2.05 Å [MnO₅ trigonal bipyramid]. O1 and O2 have 3 Mn at 2.04 to 2.05 Å and 1 Y at 2.30 to 2.45 Å. O3 and O4 have 1 Mn at 1.87 to 1.88 Å and 3 Y at 2.27 to 2.31 Å. The shortest Y–Mn distance is 3.27 Å, Mn–Mn 3.52 Å and Y–Y 3.52 Å.", "Formation energy: −2.844 eV per atom, from hcp Y (space group P6_3/mmc), antiferromagnetic γ-Mn (space group I4/mmm, not its usual form) and O₂ molecules.", "Magnetism: ferrimagnetic, with a net moment of 1.33 μB per formula unit (μ₀M = 0.252 T). Spins are opposed in 2/3 of the Mn–Mn pairs at 3.52 Å. The moments within atomic spheres, whose radii are about 0.4 of each atom's shortest bond and so grow with it, are Mn 3.04 and −2.93; O4 0.03 and −0.03 μB.", "This is the lowest state found from 11 collinear starts. On the structure relaxed from parallel spins, rougher runs with fewer k-points give the states these energies in meV per Mn, by the share of Mn–Mn pairs that are opposed: this order (2/3 at 3.55 Å and 4/9 at 6.08 Å), −65; 2/3 at 3.55 Å and 5/9 at 6.08 Å, −65; 2/3 at 3.55 Å and 2/3 at 6.08 Å, −62; 4/9 at 3.55 Å and 7/9 at 6.08 Å, −42; parallel, 0. With each relaxed and with the full k-points, this state lies 71 meV per Mn below parallel spins. The list leaves out further states, from −34 up. In the list, the state at 0 is a metal.", "This order shifts atoms by up to 0.01 Å, which is averaged out in the structure above.", "Band gap (rev-vdW-DF2): 0.55 eV, indirect, from a point near k = (0.33, 0, 0) to Γ. Both edges belong to the majority spin. The least direct gap within one spin is 0.56 eV, at Γ. Here k is in the reciprocal axes of the conventional cell."], "on_the_method": {"caveats": ["Its ground state is ferrimagnetic by opposed spins, unequal in size or number, on sites that are all alike in the starting structure."]}}, "run_times": {"this_calculation": ["VASP, rev-vdW-DF2 single point, 18 runs (spin-polarised): from 2.8 min (30 atoms, 18 k-points, light settings) to 4.1 h (60 atoms, 54 k-points) on 32 vCPUs, summing to 8.7 h.", "The learned potential PET-OMat, finite-difference Hessian to precondition DFT's relaxation, 3 runs: from 11 s (30 atoms) to 14 s (60 atoms) on 4 vCPUs (AMD EPYC), summing to 36 s.", "VASP, rev-vdW-DF2 relaxation, 2 runs (30 atoms, spin-polarised): 2.3 h (75 k-points, 7 steps) and 4.7 h (32 k-points, 13 steps) on 32 vCPUs (AMD EPYC).", "VASP, rev-vdW-DF2 relaxation, unfinished (60 atoms, 16 k-points, spin-polarised): 10 h on 32 vCPUs (Intel Xeon).", "VASP, rev-vdW-DF2 single point with band energies (30 atoms, 108 k-points, bands at 89 k-points, spin-polarised): 39 min on 32 vCPUs (AMD EPYC).", "Together these used 842 vCPU-hours."]}}